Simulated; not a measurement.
{"formula": "Sr2Pd4ZnIn3", "space_group": "P-4m2", "property": "Bader charges", "method": {"name": "r²SCAN, with Bader's analysis of the density", "program": "our DFT code", "known_error": "In our tests on over 100 crystals, our DFT code's and VASP's mean charges of an element differed by 0.01 e in the median, and by about 0.3 e at most, in perchlorates, where our DFT code's match a calculation with all the electrons."}, "notes": ["Sites are numbered by element in the order of the structure's list, and are given only where an element's atoms differ by 0.05 e or more.", "A Bader charge is not an oxidation state: in a salt it's usually smaller, and in an alloy it also counts how the atoms share the space.", "Our own script averages the atoms' charges, and gives any maximum of the density on a bond between two like atoms of a non-metal or metalloid to those atoms.", "Electrons between the atoms, as in an electride, count as an atom's unless the density has a maximum there."], "structure": {"cell": {"a": 4.737, "c": 10.124}, "sites": [["Sr", "2g", 0, 0.5, 0.2439], ["Pd", "1a", 0, 0, 0], ["Pd", "1b", 0.5, 0.5, 0], ["Pd", "2g", 0, 0.5, 0.6138], ["Zn", "1c", 0.5, 0.5, 0.5], ["In", "1d", 0, 0, 0.5], ["In", "2g", 0, 0.5, 0.8756]], "relaxed_in": "r²SCAN", "starting_structure": "a calculated one from the Alexandria database"}, "values": {"mean_charges_e": {"Sr": 1.44, "Pd": -0.93, "Zn": 0.13, "In": 0.24}, "charges_of_unlike_sites_e": {"Pd1": -0.84, "Pd2": -0.85, "Pd3": -1.01}, "mean_basin_volumes_Å3": {"Sr": 19.8, "Pd": 25.4, "Zn": 18.3, "In": 22.5}}, "ground_state": {"method": "r²SCAN", "program": "our DFT code", "energy_above_hull_meV_per_atom": 54, "magnetic_order": "none"}, "run_times": {"this_property": ["Our DFT code, r²SCAN single point with Bader charges (10 atoms, 384 k-points): 37 s on 4 vCPUs (AMD EPYC)."]}}